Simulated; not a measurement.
{"formula": "Ta4GeSi", "space_group": "P4/mcc", "property": "electric field gradients and quadrupole couplings", "method": {"name": "r²SCAN", "program": "dft", "known_error": "In our tests on 74 crystals, 83 quadrupole couplings of various elements lay typically 10% from the measured ones, and within 25% four times in five, though small ones can be far off."}, "notes": ["The gradients are for atoms at rest. Vzz is the tensor's principal value of largest size. A coupling is the size of eQVzz/h, for the isotope's tabulated quadrupole moment Q (Stone, IAEA, INDC(NDS)-0833, 2021).", "Spin–orbit coupling is left out, which can move the gradients at and beside Ta. In our tests it moved some heavy elements' by next to nothing, and Bi's in Bi₂Se₃ by over half."], "caution": "Some of these results are doubtful; see the notes after them.", "values": {"sites": {"Ta": {"Vzz_1e21_V_per_m2": 12.6, "asymmetry": 0.39, "isotope": "181Ta", "quadrupole_coupling_size_MHz": 963, "highest_NQR_line_MHz": 203}, "Ge": {"Vzz_1e21_V_per_m2": 12.1, "asymmetry": 0.0, "Vzz_axis": "along c (towards a neighbouring Ge)", "isotope": "73Ge", "quadrupole_coupling_size_MHz": 57.1, "highest_NQR_line_MHz": 9.52}, "Si": {"Vzz_1e21_V_per_m2": 4.25, "asymmetry": 0.0}}}, "structure": {"cell": {"a": 6.193, "c": 5.121}, "sites": [["Ta", "8m", 0.1685, 0.3439, 0], ["Ge", "2a", 0, 0, 0.25], ["Si", "2c", 0.5, 0.5, 0.25]], "relaxed_in": "r²SCAN", "starting_structure": "a calculated one from the Alexandria database"}, "ground_state": {"method": "r²SCAN", "program": "dft", "energy_above_hull_meV_per_atom": 36, "magnetic_order": "none"}, "notes_on_the_results": {"notes": ["By Löwdin's projections, Ge's p orbital along the axis of Vzz holds 0.85 electrons, and the two across it 1.12 each on average. These counts move charge from anions to cations, so they compare only between sites with like neighbours, and to about 0.03 electron. In our tests such counts followed large changes of a gradient, but not always those of about 10%.", "At Ta and Si, a coarser mesh of k-points may change the gradient by up to a quarter, or by 0.04 × 10²¹ V/m² where it is small.", "The remaining notes are on the crystal's structure and ground state.", "Spin–orbit coupling takes the ground state's density of states at the Fermi level from 0.55 to 0.41 per eV per atom."]}, "run_times": {"this_property": ["r²SCAN single point with electric field gradients (12 atoms, 1,008 k-points): 9 s on 16 vCPUs (AMD EPYC).", "r²SCAN single point with electric field gradients (12 atoms, 432 k-points): 18 s on 4 vCPUs (AMD EPYC).", "r²SCAN single point (12 atoms, 432 k-points): 22 s on 4 vCPUs (AMD EPYC).", "Together these used 5.1 vCPU-minutes."]}}